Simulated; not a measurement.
{"formula": "Ba3CaTe4", "space_group": "Cmmm", "property": "Bader charges", "method": {"name": "r²SCAN+rVV10, with Bader's analysis of the density", "program": "our DFT code", "known_error": "In our tests on over 100 crystals, our DFT code's and VASP's mean charges of an element differed by 0.01 e in the median, and by about 0.3 e at most, in perchlorates, where our DFT code's match a calculation with all the electrons."}, "notes": ["A Bader charge is not an oxidation state: in a salt it's usually smaller, and in an alloy it also counts how the atoms share the space.", "Our own script averages the atoms' charges, and gives any maximum of the density on a bond between two like atoms of a non-metal or metalloid to those atoms.", "The values leave out spin–orbit coupling.", "The remaining notes are on the crystal's structure and ground state.", "The gap in r²SCAN+rVV10 is typically 20 to 30% too narrow, by our tests.", "With spin–orbit coupling a gap in r²SCAN+rVV10 is usually too narrow, so it needn't be nearer the real one than the gap without."], "structure": {"cell": {"a": 9.707, "b": 13.72, "c": 4.851}, "sites": [["Ba", "2a", 0, 0, 0], ["Ba", "4f", 0.25, 0.25, 0.5], ["Ca", "2b", 0.5, 0, 0], ["Te", "4h", 0.2665, 0, 0.5], ["Te", "4i", 0, 0.2587, 0]], "relaxed_in": "r²SCAN+rVV10", "starting_structure": "a calculated one from the Alexandria database"}, "values": {"mean_charges_e": {"Ba": 1.4, "Ca": 1.52, "Te": -1.43}, "mean_basin_volumes_Å3": {"Ba": 29.2, "Ca": 16.3, "Te": 54.8}}, "ground_state": {"method": "r²SCAN+rVV10", "program": "our DFT code", "energy_above_hull_meV_per_atom": 35, "magnetic_order": "none"}, "run_times": {"this_property": ["Our DFT code, r²SCAN+rVV10 single point with Bader charges (8 atoms, 120 k-points): 24 s on 4 vCPUs (AMD EPYC)."]}}